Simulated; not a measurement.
{"formula": "YPt2Ag", "space_group": "I4/mmm", "property": "Bader charges", "method": {"name": "r²SCAN, with Bader's analysis of the density", "program": "our DFT code", "known_error": "In our tests on over 100 crystals, our DFT code's and VASP's mean charges of an element differed by 0.01 e in the median, and by about 0.3 e at most, in perchlorates, where our DFT code's match a calculation with all the electrons."}, "notes": ["A Bader charge is not an oxidation state: in a salt it's usually smaller, and in an alloy it also counts how the atoms share the space.", "Our own script averages the atoms' charges, and gives any maximum of the density on a bond between two like atoms of a non-metal or metalloid to those atoms.", "Electrons between the atoms, as in an electride, count as an atom's unless the density has a maximum there.", "The values leave out spin–orbit coupling."], "structure": {"cell": {"a": 4.249, "c": 8.028}, "sites": [["Y", "2a", 0, 0, 0], ["Pt", "4d", 0, 0.5, 0.25], ["Ag", "2b", 0, 0, 0.5]], "relaxed_in": "r²SCAN", "starting_structure": "a calculated one from the Alexandria database"}, "values": {"mean_charges_e": {"Y": 1.8, "Pt": -0.87, "Ag": -0.05}, "mean_basin_volumes_Å3": {"Y": 13.0, "Pt": 21.4, "Ag": 16.8}}, "ground_state": {"method": "r²SCAN", "program": "our DFT code", "energy_above_hull_meV_per_atom": 96, "magnetic_order": "none"}, "run_times": {"this_property": ["Our DFT code, r²SCAN single point with Bader charges (4 atoms, 3,456 k-points): 26 s on 4 vCPUs (Intel Xeon)."]}}